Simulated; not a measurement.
{"formula": "Rb2HgCl4", "space_group": "P2_1/m", "property": "band gap", "method": {"name": "HSE06, without phonons or spin–orbit coupling, but for the values that name the coupling", "program": "dft"}, "notes": ["The change that spin–orbit coupling makes to the gap is from HSE06 made self-consistent with it."], "values": {"band_gap_eV": 4.08, "gap_type": "direct", "valence_top_at": "Γ", "conduction_bottom_at": "Γ", "least_direct_gap_eV": 4.08, "band_gap_with_spin_orbit_eV": 4.07, "least_direct_gap_with_spin_orbit_eV": 4.07}, "structure": {"cell": {"a": 7.32, "b": 7.103, "c": 9.1, "beta": 109.12}, "sites": [["Rb", "2e", 0.2132, 0.25, 0.0541], ["Rb", "2e", 0.2639, 0.25, 0.5671], ["Hg", "2e", 0.7642, 0.25, 0.2014], ["Cl", "2e", 0.5756, 0.25, 0.3819], ["Cl", "2e", 0.5837, 0.25, 0.9165], ["Cl", "4f", -0.0115, 0.0113, 0.7363]], "relaxed_in": "r²SCAN+rVV10", "starting_structure": "a calculated one from the Open Quantum Materials Database"}, "ground_state": {"method": "r²SCAN+rVV10", "program": "dft", "energy_above_hull_meV_per_atom": 37, "band_gap_eV": 3.19, "band_gap_with_spin_orbit_eV": 3.18, "magnetic_order": "none"}, "notes_on_the_results": {"notes": ["The remaining notes are on the crystal's structure and ground state.", "Another structure of this formula, one built by analogy with a form of K₂HgCl₄, in space group Pbam, lies 12 meV per atom below the crystal."], "on_the_method": {"known_error": "In our tests on ten ionic halides to which it gave 4 to 6 eV, HSE06 was 1.1 to 2.6 eV narrower than the measured band gap."}}, "run_times": {"this_property": ["HSE06 single point with band energies (14 atoms, 18 k-points, bands at 4 k-points): 28 s on 16 vCPUs (Intel Xeon).", "HSE06 single point (14 atoms, 12 k-points): 15 s on 16 vCPUs (Intel Xeon).", "HSE06+SOC single point (14 atoms, 12 k-points): 2.4 min on 16 vCPUs (Intel Xeon).", "Together these used 49 vCPU-minutes."]}}